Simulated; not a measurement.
{"formula": "MnTeO4", "space_group": "Cmmm", "property": "altermagnetism and spin splitting", "method": {"name": "r²SCAN+U (U = 1.7 eV on Mn)", "program": "dft", "known_error": "Its classing of a given order agreed with a second analysis for all 137 antiferromagnets in our tests, so it is as sure as the calculated order and structure."}, "notes": ["The values leave out spin–orbit coupling.", "The remaining notes are on the crystal's structure and ground state.", "r²SCAN+U can choose the wrong magnetic order, or give one to a crystal that really has none."], "caution": "The crystal's structure or ground state is in some doubt; see the notes after the results.", "structure": {"cell": {"a": 6.514, "b": 7.036, "c": 3.126}, "sites": [["Mn", "2a", 0, 0, 0], ["Te", "2c", 0.5, 0, 0.5], ["O", "4h", 0.2102, 0, 0.5], ["O", "4i", 0, 0.3183, 0]], "relaxed_in": "r²SCAN+U (U = 1.7 eV on Mn)", "starting_structure": "a calculated one from the Alexandria database"}, "values": {"is_altermagnet": false, "largest_spin_moment_within_a_sphere_μB": 4.08}, "ground_state": {"method": "r²SCAN+U", "program": "dft", "energy_above_hull_meV_per_atom": 62, "magnetic_order": "antiferromagnetic"}, "notes_on_the_results": {"notes": ["In the calculated order, spins are parallel out to 3.13 Å, and opposed in all of the Mn–Mn pairs at 4.79 Å and in all at 5.72 Å. The real crystal's pattern can be another.", "It isn't an altermagnet, since a translation takes one spin's atoms to the other's, which makes the two spins' bands the same at every k-point. None of the orders that were searched is one.", "The remaining notes are on the crystal's structure and ground state.", "Another structure of this formula, one built by analogy with a form of CoTeO₄, in space group P2_1/c, lies 35 meV per atom below the crystal.", "The crystal comes out as a metal with its U, which suits insulators: a U favours moments, and an order of charges or orbitals that would open a gap can be missed."]}}